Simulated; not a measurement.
{"formula": "Y3Al5O12", "space_group": "Ia-3d", "property": "point defect", "of": {"defect": "Cu on Y's site"}, "method": {"name": "r²SCAN supercell at one k-point, searched from several starting structures in PBEsol, corrected for its size, and set against HSE06's band edges, with the energies of the states that are stable or nearly so from a larger supercell of 160 atoms", "program": "VASP 6.6.1, with our DFT code for the band edges and the permittivity, and pydefect 0.10.1 for the correction", "known_error": "Twenty-nine levels of Ti to Cu, nearly all in tetrahedral semiconductors, were 0.2 eV from measured ones on average, but both in gaps of over 3.5 eV were 0.8 too high; formation energies were 0.5 eV off for Schottky and Frenkel pairs, nearly all in halides, and a like calculation of neutral oxygen vacancies was 0.8 eV off; those tests had no larger supercell. This method failed a later check on 3d metals on a host atom's site, though it would have passed without the cases in Ge. It missed 8 of 35 measured levels, and we allowed at most a fifth. With each missed one put at a band edge, it was off by 19% of the gap on average, and a guess of mid-gap by 23%. That leaves out 10 more, which it hadn't been run for. Of the 19 in hosts other than Ge it missed 1, and was off by 10%, against that guess's 24%."}, "notes": ["Each charge's spin was chosen at a k-point that splits degenerate levels, and in PBEsol unless another came close there, so a higher one may be the true one. Only the nearest neighbours are listed, so longer bonds may be left out. HSE06 often makes so wide a gap too narrow, by a few tenths of an eV or, in the widest, by over 2 eV, so levels may lie further from one edge or both than is given, and one just inside the true gap may be missed. The edges' error also passes into the formation energies of charged states, and of those with a shallow or localised carrier.", "The remaining notes are on the crystal's structure and ground state.", "The gap in r²SCAN is typically 20 to 30% too narrow, by our tests."], "caution": "Some of these results are doubtful; see the notes after them.", "values": {"host_band_gap_eV": 6.25, "stable_charges": null, "transition_levels": [{"charges": "0/-1", "above_valence_band_eV": 1.67, "below_conduction_band_eV": 4.58}, {"charges": "-1/-2", "above_valence_band_eV": 4.08, "below_conduction_band_eV": 2.18}], "formation_energy_with_fermi_level_at_valence_band_top_eV": {"0": 2.9, "-1": 4.58, "-2": 8.65}, "formation_energy_with_fermi_level_in_mid_gap_eV": 1.45, "growth_for_these_energies": {"favours_the_defect": "most", "chemical_potentials_from_elements_at_0_K_eV": {"Cu": -0.44, "Y": -8.41}, "in_equilibrium_with": ["O₂ gas at 1000 K and 1 bar", "solid Al₂O₃ from the Materials Project", "solid CuO from the Materials Project"]}, "unpaired_electrons": {"0": null, "-1": 1, "-2": 0}, "capture_of_a_carrier": {"charge_before": -2, "captures": "hole", "zero_phonon_line_eV": 4.08, "relaxation_energy_eV": 1.14, "mean_phonon_energy_meV": 59, "huang_rhys_factor": 19.4, "classical_barrier_to_nonradiative_capture_eV": 1.9, "emission_peak_if_radiative_eV": 2.94, "emission_width_at_300_K_eV": 0.67}}, "structure": {"cell": {"a": 12.01}, "sites": [["Y", "24c", 0.125, 0, 0.25], ["Al", "16a", 0, 0, 0], ["Al", "24d", 0.375, 0, 0.25], ["O", "96h", 0.0307, 0.0504, 0.6489]], "relaxed_in": "r²SCAN", "starting_structure": "a measured one from the Crystallography Open Database"}, "ground_state": {"method": "r²SCAN", "program": "our DFT code", "energy_above_hull_meV_per_atom": 0, "magnetic_order": "none"}, "notes_on_the_results": {"notes": ["Charges from +4 to −4 were calculated, in a supercell of 80 atoms whose images lie 10.4 Å apart. There, at one mean-value k-point, away from Γ, VASP relaxed 53 defect structures with PBEsol, and then, with r²SCAN, the best at each charge that the defect held. A relaxation stops, often at its first step in the second functional, once it is predicted to gain under 4 meV more in the first or 8 meV in the second, and that gain is counted. One that runs out of steps may have up to 50 meV left. The size correction (after Kumagai and Oba) uses a static permittivity of 11.1.", "Aligned by the mean electrostatic potential, HSE06's valence-band top lies 0.84 eV below r²SCAN's, and its conduction-band bottom 0.31 eV above r²SCAN's, whose gap is 5.11 eV with the supercell's settings. Unless it is said below, a deep level stays put while those edges move, so its depth changes by that edge's shift.", "With r²SCAN, VASP also relaxed the states that are stable or nearly so in a larger supercell, of 160 atoms whose images lie 12.0 Å apart, and corrected them likewise. That changed their energies by −0.12 eV at +3, −0.01 eV at +2, −0.02 eV at +1, +0.03 eV at 0, 0.00 eV at −1 and −0.04 eV at −2. The results include those changes, while the structures, the relaxation that follows a capture and any other state's energy are the first cell's. Counting from the valence-band top, the first cell alone gave (+3/+1) at 0.21 eV; (+1/0) at 1.13 eV; (0/−1) at 1.71 eV; (−1/−2) at 4.12 eV. Not all of that is settled.", "At a charge of −2, it has 4 O at 2.08 to 2.39 Å, where Y had 8 O at 2.31 to 2.44 Å (of which 4 O are now 2.72 to 2.98 Å away), and lies 0.5 Å off the site. At a charge of −1, with one unpaired electron and 64% of the atoms' spin on one Cu, it has 4 O at 1.94 to 2.07 Å, where Y had 8 O at 2.31 to 2.44 Å (of which 4 O are now 2.92 to 3.13 Å away), and lies 0.8 Å off the site. At a charge of 0, it has 4 O at 1.86 to 1.95 Å, where Y had 8 O at 2.31 to 2.44 Å (of which 4 O are now 3.01 to 3.22 Å away), and lies 0.9 Å off the site. At a charge of +1, with one unpaired electron and 74% of the atoms' spin on four O, it has 4 O at 1.85 to 1.92 Å, where Y had 8 O at 2.31 to 2.44 Å (of which 4 O are now 3.05 to 3.24 Å away), and lies 0.9 Å off the site. At a charge of +3, with one unpaired electron and 67% of the atoms' spin on two O, it has 5 O at 1.87 to 2.45 Å, where Y had 8 O at 2.31 to 2.44 Å (of which 3 O are now 3.02 to 3.34 Å away), and lies 1.0 Å off the site, and one O atom has moved 1.1 Å off its site, and two O have formed a bond of 1.52 Å.", "At a charge of −2 the defect can capture a hole from the valence-band top, which frees 4.08 eV. The atoms then move, by 2.9 amu^½ Å in mass-weighted distance, and give 1.14 eV to phonons, so the emission peaks at 2.94 eV. Of that relaxation, 0.43 eV is the correction for the cell's size, mostly for the ions' polarisation beyond it. The motion and its forces are only those within the cell. By the forces that set off that motion, the phonons' mean energy is 59 meV, and so the Huang–Rhys factor is 19. That makes the band 0.61 eV wide at half its height in the cold, and 0.67 eV at 300 K. The two states' parabolas cross 1.9 eV up, which is the classical barrier to capture without light. Any error in HSE06's gap passes into these energies. Stiff modes rule the phonons' mean energy, so the Huang–Rhys factor is a lower bound. This isn't the light of a transition within Cu's own d or f shells, which wasn't calculated. The hole is taken from its band's edge, though by this method it first traps itself in this crystal, by 0.69 eV, which would lower the zero-phonon line by as much. In our tests in GaN, this method's emission peaks were 0.15 to 0.9 eV too low.", "At a charge of 0 at least one starting structure didn't settle, or rearranged the whole cell, and is left out. Where Cu has a partly filled d or f shell, its levels are less sure, since r²SCAN misplaces such a shell. The spin isn't settled, since in the first supercell, with three unpaired electrons the charge of +3 lies only about 0.11 eV higher than with one; and with two unpaired electrons the charge of 0 lies only about 0.01 eV higher than with none.", "At a charge of +1, but for the move of the valence-band top to HSE06's, holes are bound hardly more deeply than in the perfect crystal, if at all, and may lie on the host. So that charge isn't counted. The closed shell at a charge of +2 came out unstable beside a stable open one, from whose structure it wasn't started. So a lower form or spin of it may have been missed, and its energy and levels aren't settled. Whether a charge more positive than 0 is stable isn't known, since that turns on an energy that this method can't give.", "These numbers aren't settled, and are only for information. The charges that came out stable are +3, +1, 0, −1 and −2. With the Fermi level at the valence-band top, the formation energy came out at 1.77 eV at a charge of +4, 1.20 eV at +3, 1.84 eV at +2 and 1.73 eV at +1. Counted from the valence-band top, the runs put the level (+3/+1) at 0.26 eV and the level (+1/0) at 1.18 eV.", "O₂ is taken as no richer than at 1000 K and 1 bar, and all else is at 0 K. With the Fermi level less than 1.93 eV below the conduction-band bottom its energy is below zero, so it would form until it had pushed the Fermi level back.", "This defect has no settled list of stable charges in r²SCAN, HSE06 or DD-RSH-CAM, so the functionals aren't compared on those, or on whether it has donor or acceptor levels. Of the levels that can be compared, (−1/−2) differs most: r²SCAN, HSE06 and DD-RSH-CAM put it 65%, 63% and 73% of the way up their gaps, and differ by 10% of the gap. Levels that aren't settled in HSE06 or DD-RSH-CAM are left out of this comparison, and the functionals may differ more on those. These results aren't independent: each hybrid starts from r²SCAN's structures and spins and tries no other charge, and r²SCAN takes HSE06's band edges.", "Across a series of dopants on Y's site in this crystal, r²SCAN, HSE06 and DD-RSH-CAM agree on the trend of the levels that all three give as values. Among 6 dopants, 28 pairs of those levels have the same charges and lie at least 5% of the gap apart in some functional, and all three put 28 of these pairs in the same order. That leaves out any level that one of them doesn't settle, on which they may agree less. On whether a dopant can turn positive, negative, both or neither anywhere in the gap, they agree for 5 of the 6 whose stable charges all three give."]}, "run_times": {"this_property": ["Our DFT code, r²SCAN single point (80 atoms, 3×3×3 k-mesh): 9 s on 16 vCPUs (AMD EPYC).", "Our DFT code, HSE06 single point with band energies (80 atoms, 2×2×2 k-mesh, bands at 1 k-point): 2.5 min on 32 vCPUs (AMD EPYC).", "Our DFT code, r²SCAN single point with band energies (80 atoms, 3×3×3 k-mesh, bands at 4 k-points): 14 s on 16 vCPUs (AMD EPYC).", "Our DFT code, r²SCAN DFPT Γ-point phonons, permittivity and Born charges with their ground state (80 atoms, 3×3×3 k-mesh, further k-points of its own for the field's response): 4.8 min on 16 vCPUs (AMD EPYC).", "pydefect, finite-size charge corrections, 60 runs: 1 to 3 s each on 4 vCPUs, summing to 2.1 min.", "Its runs, timed or not, include those on the perfect crystal, and any on an element, but not those behind its hull of competing phases."]}}